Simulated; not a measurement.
{"material": "amorphous SiO₂/largely crystalline HfO₂ with an oxide layer of 75% Y and 25% Ti", "family": "dipole layers between amorphous silica and largely crystalline hafnia", "design": {"dopant": "Ti", "codopant": "Y", "share": 75}, "added_cations_1e14_per_cm2": {"Ti": 1.81, "Y": 5.44}, "method": "Learned potentials made this structure. NEP89 quenched the two films, and PET-MAD relaxed them, and then, with every mass set to 25 u, melted the middle of the stack at 5000 K, held it at 3200 K for 4.5 ps, cooled it to 1400 K in 9 ps and then to 100 K, and relaxed it. r²SCAN at 500 eV (PAW, Γ point, dipole correction) then relaxed it for up to 12 steps, towards 0.12 eV/Å. Atoms tagged 0 stayed where the potentials put them, and those tagged 2 moved as one body. The undoped stacks' and crystalline oxides' values were calculated beforehand in the DFT code, with the same PAW files. A threshold shift is the vacuum step of a blank, which is the same stack with a layer of HfO₂, less this stack's.", "check_against_measurements": "This method missed its check: for six elements, differences between mean shifts were 0.32 V off, where 0.25 was allowed and predicting no change gives 0.44. That supports a large change's direction, and not its size. The other quantities are unchecked. Measured with Ti alone, in other stacks: about +0.25 V for 1 nm of its oxide (Maeng et al., Applied Physics Letters 96, 082905, 2010). Measured with Y alone, in other stacks: −0.14 V for 0.1 nm of its oxide, and −0.22 V for 0.7 nm (Zheng et al., IEEE Transactions on Electron Devices, 2022).", "limits": "There is no silicon channel, gate metal or fixed charge, and the layer was put at the interface by hand. The potentials have no explicit long-range electrostatics. PET-MAD's energies favour large dipoles more than r²SCAN's do, so it probably exaggerates differences between layers. The slab's free faces can set its gap. The melt's height is fixed by an assumed volume for each oxide, which the added thickness mostly repeats.", "note": "This is one small glass. Its step scatters from glass to glass by 0.6 to 1.2 V, depending on the layer, so only the mean of many is a prediction. A state's shares are as the DFT code divides it among the atoms, and another division would give other shares.", "zero_of_the_shifts": "The blank only adds HfO₂ to HfO₂, which should shift nothing, yet its vacuum step lies 0.26 ± 0.05 V from that of the stack with no layer, for an unknown cause. So the zero of these shifts is unsure by about that much, and those from the blank were mostly more negative than the measured ones. This layer's mean shift is negative from the blank and positive from the stack with no layer, so the calculation doesn't show which way it moves a threshold.", "threshold_shift_of_all_cells_V": {"mean": -0.217, "standard_error": 0.07, "cells": 128, "mean_from_the_stack_with_no_layer": 0.047}, "r2SCAN": {"vacuum_step_hafnia_less_silica_eV": -1.046, "slab_gap_eV": 3.987, "highest_filled_state_shares": {"O": 0.95, "Si": 0.0, "Hf": 0.05, "Y": 0.0, "Ti": 0.0}, "lowest_empty_state_shares": {"O": 0.22, "Si": 0.01, "Hf": 0.05, "Y": 0.03, "Ti": 0.69}, "threshold_shift_V": -0.572, "largest_force_left_eV_per_angstrom": 0.094, "dopants": {"Ti": {"effective_coordination_number": 4.45, "oxygen_bond_angstrom": 1.865, "share_of_its_oxygens_on_Si": 0.2, "share_of_its_oxygens_on_Hf": 0.5}, "Y": {"effective_coordination_number": 5.21, "oxygen_bond_angstrom": 2.267, "share_of_its_oxygens_on_Si": 0.37, "share_of_its_oxygens_on_Hf": 0.56}}, "Si_O_Si_bridges": 43, "oxygens_on_one_Si": 10, "O_O_bonds": 0}, "structure_from_the_learned_potentials": {"cell_angstrom": [10.5, 10.5, 29.0], "elements": "O O O O O O Si Si O Si Si O Si Si O O O Si O O O O O Si O Si O O O O O O Si O O Si Si Si O Si O O O O Si O O O Si O O Si Si Si O Si O O O Si O Si O O O Si O O O Si O O O Hf O Hf O O Hf O O O O O Hf Hf O O O O O O Hf O Hf O O O O Hf O O O O O O Hf Hf Hf Hf O O Hf O O O Hf Hf O O O Hf O O O Hf Hf Hf O Hf O O O Hf Hf O O Hf O O O O O Hf O Y Y Ti O O Y Y O O O Ti O Y O O O O O O Y", "tags": "010010110101110000001111100001100101110110010101000011100010001111111111211221122212122212112112111122211112121122222122212122222121121112112111111111111111111111111", "positions_angstrom": [[6.141, 8.973, 7.332], [0.137, 3.902, 11.98], [9.391, 1.949, 9.092], [10.166, 5.298, 6.286], [3.608, 8.482, 11.719], [6.963, 2.756, 8.444], [8.353, 3.193, 9.17], [2.16, 7.888, 15.589], [1.742, 6.793, 5.514], [4.648, 8.793, 10.476], [8.683, 5.002, 6.892], [8.807, 0.183, 11.129], [9.081, 3.467, 12.092], [3.974, 8.352, 13.326], [5.403, 3.307, 6.486], [3.148, 7.397, 7.69], [1.824, 9.548, 8.015], [3.17, 6.574, 6.286], [3.683, 3.306, 8.464], [4.172, 9.455, 9.081], [4.974, 9.606, 13.658], [9.209, 2.045, 12.795], [0.06, 8.247, 12.653], [3.027, 3.768, 9.885], [5.273, 7.371, 10.047], [0.199, 6.823, 6.036], [8.494, 9.266, 6.608], [4.538, 7.1, 5.557], [6.724, 8.22, 5.036], [2.952, 2.503, 10.857], [1.851, 0.994, 12.746], [7.877, 6.436, 6.67], [0.592, 8.653, 8.602], [1.516, 4.409, 9.786], [10.077, 9.801, 9.085], [9.028, 0.397, 9.552], [0.536, 7.358, 11.412], [5.472, 0.177, 12.55], [7.638, 0.006, 8.846], [6.949, 5.666, 12.669], [6.087, 7.668, 16.67], [3.407, 5.007, 6.537], [8.854, 4.558, 8.465], [10.025, 6.164, 10.783], [5.357, 8.448, 5.975], [6.207, 5.056, 14.028], [4.016, 9.436, 6.317], [2.534, 8.651, 14.138], [8.147, 7.855, 5.826], [7.968, 3.675, 6.206], [6.979, 1.038, 6.499], [7.304, 10.127, 7.319], [2.989, 2.081, 12.435], [5.259, 5.764, 10.0], [6.9, 0.799, 12.938], [4.506, 4.257, 7.453], [0.11, 7.644, 7.438], [5.345, 5.358, 8.366], [4.541, 7.004, 13.883], [3.329, 9.028, 7.765], [9.567, 7.525, 5.058], [6.842, 2.643, 6.834], [8.208, 3.419, 10.743], [9.07, 10.146, 13.768], [4.489, 1.442, 12.647], [8.466, 0.618, 12.644], [3.932, 4.98, 10.481], [8.502, 9.163, 16.248], [6.351, 5.383, 11.178], [0.736, 5.069, 11.036], [1.073, 8.038, 10.033], [8.209, 2.621, 15.101], [10.328, 3.607, 23.962], [3.103, 9.302, 18.543], [1.161, 8.134, 18.698], [10.326, 10.297, 22.436], [5.076, 9.179, 22.149], [6.793, 5.261, 20.298], [5.121, 6.53, 19.875], [5.076, 6.457, 21.95], [5.077, 3.927, 22.14], [6.824, 3.608, 23.959], [3.117, 8.546, 16.692], [8.576, 9.182, 22.144], [5.153, 1.193, 19.788], [6.826, 5.046, 22.43], [10.328, 6.413, 23.902], [10.324, 1.164, 23.913], [5.053, 2.516, 18.097], [1.575, 9.177, 22.145], [6.614, 7.758, 19.437], [3.332, 5.229, 20.293], [1.575, 7.705, 23.533], [3.412, 2.488, 20.034], [3.386, 3.901, 18.551], [8.577, 3.932, 22.148], [8.402, 2.551, 17.85], [8.405, 5.183, 18.33], [10.31, 5.697, 20.173], [6.893, 9.048, 17.695], [5.084, 1.206, 21.952], [8.576, 6.46, 21.947], [3.323, 8.853, 23.964], [6.882, 0.066, 20.305], [3.497, 7.705, 19.671], [3.192, 10.493, 20.275], [6.809, 3.915, 18.451], [1.576, 2.458, 23.538], [8.418, 6.574, 19.756], [5.075, 7.706, 23.536], [1.736, 5.209, 18.272], [1.47, 0.126, 18.133], [10.328, 5.044, 22.43], [3.327, 6.411, 23.906], [1.58, 6.454, 21.948], [10.324, 8.854, 23.96], [3.326, 10.291, 22.435], [10.254, 9.214, 17.575], [6.825, 6.414, 23.904], [6.826, 8.855, 23.962], [8.577, 1.212, 21.952], [1.482, 1.386, 19.897], [1.578, 3.925, 22.143], [7.504, 7.124, 12.967], [3.327, 3.605, 23.961], [3.327, 5.043, 22.431], [8.575, 7.71, 23.532], [5.078, 2.46, 23.534], [3.329, 1.163, 23.905], [8.598, 1.32, 19.821], [1.572, 1.205, 21.955], [2.471, 6.332, 15.51], [8.933, 8.015, 18.503], [6.826, 10.298, 22.437], [8.438, 1.056, 16.309], [10.352, 0.106, 20.364], [5.056, 5.24, 18.324], [8.576, 2.459, 23.539], [5.0, 10.069, 18.417], [10.265, 2.61, 19.86], [6.83, 1.165, 23.913], [0.023, 0.441, 16.01], [0.547, 3.136, 16.103], [1.67, 6.513, 19.768], [1.62, 6.165, 11.9], [1.941, 4.327, 14.939], [8.862, 7.82, 14.462], [7.769, 4.375, 15.031], [2.904, 1.264, 15.772], [8.819, 0.111, 18.196], [4.961, 2.156, 15.955], [0.804, 10.11, 13.858], [6.557, 0.52, 16.469], [8.24, 4.561, 12.947], [6.827, 2.532, 19.925], [1.421, 1.558, 16.65], [6.447, 4.144, 16.377], [4.944, 6.004, 15.785], [3.621, 3.979, 16.337], [8.906, 5.703, 15.35], [5.629, 9.92, 11.121], [2.94, 3.361, 13.397], [0.571, 8.313, 15.747], [1.756, 2.604, 18.21], [10.302, 4.008, 18.168]]}, "structure_after_r2SCAN": {"cell_angstrom": [10.5, 10.5, 29.0], "elements": "O O O O O O Si Si O Si Si O Si Si O O O Si O O O O O Si O Si O O O O O O Si O O Si Si Si O Si O O O O Si O O O Si O O Si Si Si O Si O O O Si O Si O O O Si O O O Si O O O Hf O Hf O O Hf O O O O O Hf Hf O O O O O O Hf O Hf O O O O Hf O O O O O O Hf Hf Hf Hf O O Hf O O O Hf Hf O O O Hf O O O Hf Hf Hf O Hf O O O Hf Hf O O Hf O O O O O Hf O Y Y Ti O O Y Y O O O Ti O Y O O O O O O Y", "tags": "010010110101110000001111100001100101110110010101000011100010001111111111211221122212122212112112111122211112121122222122212122222121121112112111111111111111111111111", "positions_angstrom": [[6.141, 8.973, 7.332], [0.114, 3.872, 11.864], [9.391, 1.949, 9.092], [10.166, 5.298, 6.286], [3.577, 8.516, 11.662], [6.963, 2.756, 8.444], [8.349, 3.188, 9.16], [2.105, 7.865, 15.455], [1.742, 6.793, 5.514], [4.651, 8.786, 10.458], [8.683, 5.002, 6.892], [8.783, 0.17, 11.112], [9.068, 3.448, 12.042], [3.94, 8.382, 13.261], [5.403, 3.307, 6.486], [3.148, 7.397, 7.69], [1.824, 9.548, 8.015], [3.17, 6.574, 6.286], [3.683, 3.306, 8.464], [4.172, 9.455, 9.081], [4.935, 9.639, 13.606], [9.225, 2.031, 12.75], [-0.022, 8.221, 12.605], [3.011, 3.766, 9.863], [5.258, 7.355, 10.05], [0.199, 6.823, 6.036], [8.494, 9.266, 6.608], [4.538, 7.1, 5.557], [6.724, 8.22, 5.036], [2.881, 2.457, 10.759], [1.809, 0.912, 12.606], [7.877, 6.436, 6.67], [0.592, 8.653, 8.602], [1.526, 4.453, 9.724], [10.077, 9.801, 9.085], [9.03, 0.396, 9.544], [0.494, 7.343, 11.375], [5.442, 0.198, 12.49], [7.638, 0.006, 8.846], [6.957, 5.66, 12.578], [6.063, 7.62, 16.508], [3.407, 5.007, 6.537], [8.854, 4.558, 8.465], [10.004, 6.16, 10.704], [5.357, 8.448, 5.975], [6.175, 5.037, 13.896], [4.016, 9.436, 6.317], [2.48, 8.657, 14.026], [8.147, 7.855, 5.826], [7.968, 3.675, 6.206], [6.979, 1.038, 6.499], [7.304, 10.127, 7.319], [2.917, 2.031, 12.328], [5.248, 5.75, 9.987], [6.851, 0.876, 12.862], [4.506, 4.257, 7.453], [0.11, 7.644, 7.438], [5.345, 5.358, 8.366], [4.525, 7.025, 13.771], [3.329, 9.028, 7.765], [9.567, 7.525, 5.058], [6.842, 2.643, 6.834], [8.156, 3.38, 10.729], [8.973, 10.156, 13.735], [4.434, 1.443, 12.571], [8.416, 0.638, 12.603], [3.932, 4.954, 10.487], [8.444, 9.136, 16.119], [6.385, 5.348, 11.093], [0.713, 5.071, 10.97], [1.078, 8.035, 10.025], [8.116, 2.592, 14.962], [10.256, 3.578, 23.751], [3.038, 9.269, 18.373], [1.104, 8.114, 18.536], [10.254, 10.269, 22.225], [5.004, 9.151, 21.938], [6.716, 5.222, 20.093], [5.051, 6.493, 19.674], [5.003, 6.429, 21.739], [5.005, 3.899, 21.929], [6.752, 3.58, 23.748], [3.098, 8.494, 16.538], [8.504, 9.154, 21.933], [5.084, 1.157, 19.582], [6.754, 5.018, 22.219], [10.256, 6.385, 23.691], [10.252, 1.136, 23.702], [4.988, 2.476, 17.906], [1.503, 9.149, 21.934], [6.544, 7.713, 19.251], [3.266, 5.19, 20.085], [1.503, 7.677, 23.322], [3.342, 2.461, 19.831], [3.319, 3.868, 18.35], [8.505, 3.904, 21.936], [8.325, 2.525, 17.67], [8.327, 5.157, 18.131], [10.243, 5.649, 19.96], [6.822, 9.013, 17.538], [5.012, 1.178, 21.741], [8.504, 6.431, 21.736], [3.251, 8.825, 23.753], [6.818, 0.03, 20.084], [3.431, 7.661, 19.468], [3.128, 10.468, 20.077], [6.738, 3.882, 18.268], [1.504, 2.43, 23.327], [8.347, 6.533, 19.561], [5.003, 7.678, 23.325], [1.676, 5.189, 18.054], [1.421, 0.101, 17.941], [10.256, 5.016, 22.219], [3.254, 6.382, 23.694], [1.508, 6.426, 21.736], [10.252, 8.826, 23.75], [3.254, 10.263, 22.224], [10.198, 9.204, 17.456], [6.753, 6.386, 23.694], [6.754, 8.827, 23.751], [8.505, 1.184, 21.742], [1.407, 1.36, 19.695], [1.506, 3.897, 21.932], [7.499, 7.12, 12.859], [3.255, 3.576, 23.75], [3.255, 5.015, 22.22], [8.503, 7.681, 23.321], [5.006, 2.432, 23.324], [3.256, 1.134, 23.694], [8.523, 1.312, 19.62], [1.5, 1.177, 21.744], [2.398, 6.312, 15.338], [8.876, 8.01, 18.373], [6.754, 10.269, 22.226], [8.371, 0.998, 16.125], [10.286, 0.064, 20.143], [4.982, 5.214, 18.114], [8.504, 2.431, 23.328], [4.931, 10.027, 18.229], [10.195, 2.584, 19.665], [6.758, 1.136, 23.702], [-0.032, 0.425, 15.841], [0.474, 3.116, 15.917], [1.606, 6.472, 19.56], [1.563, 6.15, 11.887], [1.87, 4.315, 14.786], [8.826, 7.785, 14.39], [7.714, 4.351, 14.928], [2.836, 1.242, 15.585], [8.764, 0.107, 18.012], [4.912, 2.112, 15.764], [0.73, 10.092, 13.751], [6.489, 0.497, 16.288], [8.264, 4.575, 12.882], [6.746, 2.507, 19.746], [1.357, 1.541, 16.468], [6.352, 4.109, 16.208], [4.881, 5.971, 15.644], [3.562, 3.941, 16.152], [8.858, 5.68, 15.264], [5.643, 9.91, 11.089], [2.836, 3.332, 13.251], [0.525, 8.3, 15.633], [1.677, 2.588, 18.024], [10.23, 3.987, 17.974]]}, "run_times": ["melt and quench of 2 cells with the learned potential PET-MAD, 64 runs (165 atoms): 2,120 to 9,281 s each on 4 vCPUs (AMD EPYC, Intel Xeon).", "r²SCAN relaxation, 128 runs (165 atoms): 113 to 1,138 s each on 16 vCPUs (AMD EPYC, Intel Xeon).", "HSE06 single point, 4 runs (165 atoms): 720 to 931 s each on 16 vCPUs (Intel Xeon)."]}